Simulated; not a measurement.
{"material": "amorphous SiO₂/largely crystalline HfO₂ with an oxide layer of 50% Dy and 50% La, at 3.6×10¹⁴ cations/cm²", "family": "thinner and thicker dipole layers between amorphous silica and largely crystalline hafnia", "design": {"dopant": "La", "codopant": "Dy", "share": 50, "cations": 4}, "added_cations_1e14_per_cm2": {"Dy": 1.81, "La": 1.81}, "method": "Learned potentials made this structure. NEP89 quenched the two films, and PET-MAD relaxed them, and then, with every mass set to 25 u, melted the middle of the stack at 5000 K, held it at 3200 K for 4.5 ps, cooled it to 1400 K in 9 ps and then to 100 K, and relaxed it. r²SCAN in our DFT code at 500 eV (PAW, Γ point, dipole correction) then relaxed it for up to 12 steps, towards 0.12 eV/Å. Atoms tagged 0 stayed where the potentials put them, and those tagged 2 moved as one body. The undoped stacks' and crystalline oxides' values were calculated beforehand in our DFT code, with the same PAW files. A threshold shift is the vacuum step of a blank, which is the same stack with a layer of HfO₂, less this stack's. The learned potential is poor for open 4f shells, so it melted Y in place of Dy, and only the DFT relaxation tells the two apart. There Dy is trivalent, with its 4f electrons held in the core, so their levels are left out of the gap. The blank's layer has as many cations as this one. What HSE06 adds to the blank is taken from a blank with eight. No cell was tested for whether bonds still join the silica to the hafnia.", "check_against_measurements": "At this dose the method failed its check. With La, Al and Y, mean shifts from the blank were 0.165 V off, where predicting no shift gives 0.166, though the three came out in the measured order. From the stack with no layer, which wasn't the check's zero, they were 0.05 V off. The measured values were interpolated or scaled from other doses, and the other elements and quantities are unchecked at this one. Measured with Dy alone, in other stacks: about −0.25 V from a 1 nm cap, of which an unknown share reached the interface (Van Elshocht et al., Journal of Vacuum Science and Technology B 27, 209, 2009). Measured with La alone, in other stacks: −55 mV for each 10¹⁴/cm² (Suarez-Segovia et al., IEEE Electron Device Letters), and −0.35 V from a cap of unknown dose (Sato et al., VLSI Symposium 2008).", "limits": "There is no silicon channel, gate metal or fixed charge, and the layer was put at the interface by hand. The potentials have no explicit long-range electrostatics. PET-MAD's energies favour large dipoles more than r²SCAN's do, so it probably exaggerates differences between layers. The slab's free faces can set its gap. The melt's height is fixed by an assumed volume for each oxide, which the added thickness mostly repeats.", "note": "This is one small glass. Its step scatters from glass to glass by 0.6 to 1.2 V, depending on the layer, so only the mean of many is a prediction. A state's shares are as our DFT code divides it among the atoms, and another division would give other shares.", "caution": "Some of these results are doubtful; see the notes after them.", "zero_of_the_shifts": "The blank only adds HfO₂ to HfO₂, which should shift nothing, yet its vacuum step lies 0.21 ± 0.05 V from that of the stack with no layer, for an unknown cause. So the zero of these shifts is unsure by about that much, and those from the blank were mostly more negative than the measured ones.", "threshold_shift_of_all_cells_V": {"mean": -0.312, "standard_error": 0.072, "cells": 128, "mean_from_the_stack_with_no_layer": -0.099}, "r2SCAN": {"vacuum_step_hafnia_less_silica_eV": -1.792, "slab_gap_eV": 4.026, "highest_filled_state_shares": {"O": 0.95, "Si": 0.01, "Hf": 0.04, "Dy": 0.0, "La": 0.01}, "lowest_empty_state_shares": {"O": 0.39, "Si": 0.0, "Hf": 0.61, "Dy": 0.0, "La": 0.0}, "threshold_shift_V": 0.193, "largest_force_left_eV_per_angstrom": 0.089, "dopants": {"Dy": {"effective_coordination_number": 4.84, "oxygen_bond_angstrom": 2.283, "share_of_its_oxygens_on_Si": 0.82, "share_of_its_oxygens_on_Hf": 0.64}, "La": {"effective_coordination_number": 4.38, "oxygen_bond_angstrom": 2.354, "share_of_its_oxygens_on_Si": 0.5, "share_of_its_oxygens_on_Hf": 0.6}}, "Si_O_Si_bridges": 38, "oxygens_on_one_Si": 20, "O_O_bonds": 0}, "structure_from_the_learned_potentials": {"cell_angstrom": [10.5, 10.5, 28.0], "elements": "O O Si O O Si O Si Si O O O Si O O O O O O O O O O Si O O O O O Si Si O Si Si O O O O Si O O O O Si Si O Si Si Si O O Si Si O Si O O O Si O O O Si O Si O O Si O O O Si O O Hf O O O Hf O Hf O O O O O O Hf O O Hf O O O O O Hf O Hf O Hf O Hf O Hf Hf O Hf Hf Hf O Hf O O Hf O O Hf O Hf O Hf O O O O O O O O Hf Hf O Hf O O O O Hf O Hf O O O O O O O Dy O La O Dy La", "tags": "1011100100000111101111000110011001011110001000101000001011010010000110101212212112111221121111211222112222122221212121221122122111121112222112121111111111", "positions_angstrom": [[6.538, 7.687, 11.482], [4.267, 9.809, 8.794], [4.374, 3.08, 14.47], [0.618, 9.134, 11.658], [2.441, 9.62, 14.093], [1.011, 0.326, 6.747], [6.202, 9.382, 6.874], [9.808, 8.905, 12.592], [4.406, 6.244, 7.215], [1.91, 1.123, 5.645], [3.037, 5.492, 7.606], [6.726, 3.792, 5.186], [10.164, 8.204, 6.634], [0.926, 6.747, 10.322], [9.8, 9.939, 13.856], [5.458, 2.778, 13.3], [9.21, 3.948, 10.832], [7.624, 4.59, 7.604], [2.525, 8.696, 10.003], [7.072, 9.127, 13.727], [1.03, 4.101, 12.171], [2.468, 7.439, 12.356], [8.337, 10.475, 7.864], [10.288, 6.881, 9.176], [7.386, 8.302, 8.913], [1.778, 3.923, 9.289], [8.63, 9.103, 11.445], [5.408, 3.419, 7.468], [9.9, 5.67, 8.17], [3.006, 8.172, 13.715], [6.215, 7.902, 13.127], [10.489, 1.35, 7.452], [3.357, 1.663, 6.172], [1.426, 3.719, 13.715], [8.288, 2.269, 6.532], [2.483, 0.874, 10.291], [0.527, 4.911, 14.442], [7.807, 4.123, 13.401], [7.807, 8.035, 10.501], [9.252, 4.658, 5.682], [2.946, 2.609, 7.453], [0.332, 9.541, 6.021], [4.643, 8.158, 13.575], [2.288, 4.052, 7.781], [7.985, 3.82, 6.214], [8.599, 2.178, 9.168], [7.961, 3.057, 10.403], [4.647, 9.438, 7.253], [2.783, 10.146, 9.342], [0.233, 6.815, 5.999], [1.908, 10.267, 7.971], [6.268, 4.406, 8.457], [8.918, 1.454, 7.771], [4.84, 5.424, 5.85], [1.645, 8.004, 11.107], [10.433, 8.205, 8.248], [9.985, 7.401, 13.281], [6.617, 3.839, 9.905], [7.622, 9.087, 7.527], [8.959, 6.864, 10.258], [4.16, 0.255, 6.4], [5.475, 5.844, 8.424], [9.364, 0.974, 17.968], [4.175, 7.852, 7.006], [10.364, 5.351, 6.637], [8.543, 8.26, 6.475], [1.026, 4.237, 6.78], [7.088, 2.651, 13.174], [5.12, 4.245, 15.387], [4.233, 2.712, 5.256], [7.473, 2.157, 11.656], [5.255, 3.833, 5.871], [8.998, 2.546, 18.166], [6.741, 0.73, 22.754], [7.023, 2.356, 18.771], [6.744, 4.229, 22.764], [1.49, 0.728, 22.754], [7.111, 9.795, 16.573], [2.785, 9.47, 22.385], [8.049, 8.012, 18.506], [7.215, 6.308, 18.765], [9.511, 2.478, 20.995], [5.557, 0.814, 19.127], [0.704, 5.859, 16.985], [3.952, 1.782, 15.381], [9.182, 7.73, 22.806], [6.789, 5.976, 20.802], [4.816, 4.193, 17.435], [5.907, 4.18, 19.13], [6.786, 9.479, 20.797], [1.66, 6.117, 18.709], [0.194, 0.681, 18.957], [0.598, 8.673, 16.41], [4.761, 9.596, 17.322], [6.79, 2.486, 20.8], [0.948, 2.199, 13.94], [9.733, 4.28, 17.014], [1.538, 5.974, 20.802], [2.788, 2.473, 22.388], [6.742, 7.731, 22.755], [6.609, 9.414, 18.499], [8.655, 5.041, 18.473], [8.037, 9.476, 22.38], [4.258, 9.472, 20.995], [0.124, 0.727, 21.28], [8.038, 2.476, 22.384], [2.511, 7.17, 14.938], [8.038, 5.976, 22.387], [2.786, 5.971, 22.39], [0.123, 7.726, 21.281], [3.931, 7.724, 22.812], [4.294, 0.998, 17.238], [3.936, 4.222, 22.814], [6.186, 5.873, 16.991], [5.372, 7.724, 21.284], [0.319, 7.658, 19.182], [4.26, 5.974, 21.001], [8.041, 10.325, 14.974], [1.49, 7.723, 22.757], [0.127, 4.227, 21.285], [2.268, 0.458, 17.453], [7.24, 5.2, 15.221], [9.182, 0.724, 22.805], [9.509, 9.478, 20.989], [5.552, 7.688, 19.119], [3.93, 0.718, 22.808], [1.54, 2.483, 20.801], [2.662, 7.94, 18.242], [0.76, 4.223, 19.096], [5.88, 2.383, 17.167], [0.379, 6.918, 15.327], [5.377, 4.226, 21.288], [3.405, 5.512, 17.826], [1.556, 2.41, 18.513], [3.468, 2.75, 18.147], [4.263, 2.476, 21.001], [1.536, 9.474, 20.798], [9.186, 4.225, 22.808], [5.372, 0.724, 21.282], [8.983, 6.139, 15.658], [1.193, 9.205, 18.228], [1.493, 4.226, 22.762], [8.166, 3.676, 16.021], [9.51, 5.976, 20.998], [7.555, 1.543, 14.233], [9.61, 0.465, 16.467], [3.036, 3.806, 13.919], [8.064, 0.453, 18.789], [1.122, 0.469, 15.165], [6.624, 6.551, 13.879], [0.887, 2.456, 10.554], [0.721, 2.794, 16.827], [9.653, 5.258, 12.483], [4.288, 7.512, 16.663]]}, "structure_after_r2SCAN": {"cell_angstrom": [10.5, 10.5, 28.0], "elements": "O O Si O O Si O Si Si O O O Si O O O O O O O O O O Si O O O O O Si Si O Si Si O O O O Si O O O O Si Si O Si Si Si O O Si Si O Si O O O Si O O O Si O Si O O Si O O O Si O O Hf O O O Hf O Hf O O O O O O Hf O O Hf O O O O O Hf O Hf O Hf O Hf O Hf Hf O Hf Hf Hf O Hf O O Hf O O Hf O Hf O Hf O O O O O O O O Hf Hf O Hf O O O O Hf O Hf O O O O O O O Dy O La O Dy La", "tags": "1011100100000111101111000110011001011110001000101000001011010010000110101212212112111221121111211222112222122221212121221122122111121112222112121111111111", "positions_angstrom": [[6.592, 7.619, 11.472], [4.267, 9.809, 8.794], [4.4, 3.008, 14.261], [0.682, 9.115, 11.453], [2.404, 9.613, 13.885], [1.011, 0.326, 6.747], [6.202, 9.382, 6.874], [9.901, 8.933, 12.422], [4.406, 6.244, 7.215], [1.91, 1.123, 5.645], [3.037, 5.492, 7.606], [6.726, 3.792, 5.186], [10.164, 8.204, 6.634], [0.931, 6.671, 10.29], [9.885, 10.024, 13.626], [5.362, 2.732, 12.986], [9.255, 3.916, 10.831], [7.624, 4.59, 7.604], [2.539, 8.577, 9.817], [7.155, 9.116, 13.589], [1.112, 4.319, 12.094], [2.572, 7.42, 12.196], [8.337, 10.475, 7.864], [10.288, 6.881, 9.176], [7.386, 8.302, 8.913], [1.784, 3.891, 9.286], [8.672, 9.121, 11.336], [5.408, 3.419, 7.468], [9.9, 5.67, 8.17], [3.028, 8.192, 13.549], [6.222, 7.918, 13.075], [10.489, 1.35, 7.452], [3.357, 1.663, 6.172], [1.452, 3.71, 13.566], [8.288, 2.269, 6.532], [2.493, 0.772, 10.338], [0.461, 4.685, 14.449], [7.683, 4.136, 13.172], [7.825, 8.021, 10.471], [9.252, 4.658, 5.682], [2.946, 2.609, 7.453], [0.332, 9.541, 6.021], [4.663, 8.289, 13.47], [2.288, 4.052, 7.781], [7.985, 3.82, 6.214], [8.599, 2.178, 9.168], [7.989, 3.068, 10.369], [4.647, 9.438, 7.253], [2.777, 10.097, 9.324], [0.233, 6.815, 5.999], [1.908, 10.267, 7.971], [6.268, 4.406, 8.457], [8.918, 1.454, 7.771], [4.84, 5.424, 5.85], [1.697, 7.944, 10.975], [10.433, 8.205, 8.248], [10.115, 7.448, 13.122], [6.651, 3.882, 9.913], [7.622, 9.087, 7.527], [8.969, 6.84, 10.26], [4.16, 0.255, 6.4], [5.475, 5.844, 8.424], [9.575, 0.84, 17.7], [4.175, 7.852, 7.006], [10.364, 5.351, 6.637], [8.543, 8.26, 6.475], [1.026, 4.237, 6.78], [6.998, 2.64, 12.98], [5.251, 4.103, 15.158], [4.233, 2.712, 5.256], [7.492, 2.073, 11.539], [5.255, 3.833, 5.871], [9.231, 2.42, 17.87], [7.01, 0.557, 22.445], [7.248, 2.199, 18.454], [7.013, 4.056, 22.455], [1.759, 0.555, 22.446], [7.268, 9.843, 16.344], [3.054, 9.297, 22.076], [8.264, 7.866, 18.11], [7.481, 6.145, 18.465], [9.78, 2.305, 20.686], [5.786, 0.652, 18.817], [0.798, 5.808, 16.737], [4.033, 1.671, 15.136], [9.452, 7.557, 22.498], [7.058, 5.803, 20.493], [5.007, 4.022, 17.193], [6.154, 4.003, 18.853], [7.055, 9.306, 20.488], [1.873, 5.961, 18.389], [0.415, 0.532, 18.656], [0.673, 8.654, 16.251], [4.945, 9.392, 17.024], [7.059, 2.313, 20.491], [1.039, 2.144, 13.467], [10.021, 4.092, 16.636], [1.807, 5.801, 20.493], [3.057, 2.3, 22.079], [7.011, 7.558, 22.447], [6.834, 9.251, 18.216], [8.92, 4.934, 18.075], [8.306, 9.303, 22.072], [4.527, 9.299, 20.686], [0.393, 0.554, 20.972], [8.307, 2.303, 22.076], [2.553, 7.152, 14.742], [8.307, 5.804, 22.078], [3.056, 5.798, 22.081], [0.392, 7.554, 20.972], [4.2, 7.551, 22.503], [4.546, 0.81, 16.941], [4.205, 4.049, 22.505], [6.364, 5.684, 16.779], [5.641, 7.551, 20.976], [0.572, 7.511, 18.91], [4.529, 5.801, 20.693], [8.129, 10.397, 14.734], [1.759, 7.55, 22.448], [0.396, 4.054, 20.976], [2.536, 0.318, 17.267], [7.376, 5.137, 15.009], [9.451, 0.551, 22.497], [9.778, 9.305, 20.68], [5.804, 7.523, 18.837], [4.199, 0.546, 22.499], [1.809, 2.31, 20.492], [2.88, 7.752, 17.884], [1.009, 4.043, 18.752], [6.104, 2.235, 16.861], [0.434, 6.976, 15.172], [5.646, 4.053, 20.98], [3.568, 5.325, 17.466], [1.816, 2.23, 18.22], [3.72, 2.566, 17.903], [4.532, 2.303, 20.692], [1.805, 9.302, 20.489], [9.455, 4.052, 22.499], [5.641, 0.551, 20.973], [9.034, 6.207, 15.247], [1.478, 9.07, 18.017], [1.762, 4.053, 22.454], [8.415, 3.607, 15.689], [9.779, 5.804, 20.689], [7.43, 1.582, 14.102], [9.746, 0.435, 16.16], [3.038, 3.8, 13.892], [8.303, 0.31, 18.544], [1.221, 0.556, 14.933], [6.444, 6.605, 13.968], [0.971, 2.429, 10.64], [1.004, 2.561, 16.475], [9.684, 5.295, 12.396], [4.532, 7.308, 16.284]]}, "notes_on_the_results": {"known_limit": "Where our DFT code holds a lanthanide's 4f shell in the core, it uses pslibrary's PAW files with an added f projector. That projector was set by agreement with VASP, so a repeat in VASP isn't wholly independent. "}, "run_times": ["melt and quench of 2 cells with the learned potential PET-MAD, 64 runs (154 atoms): 1,974 to 5,751 s each on 4 vCPUs (AMD EPYC, Intel Xeon).", "r²SCAN relaxation in our DFT code, 128 runs (154 atoms): 101 to 719 s each on 16 vCPUs (AMD EPYC, Intel Xeon).", "HSE06 single point in our DFT code, 4 runs (154 atoms): 476 to 935 s each on 16 vCPUs (AMD EPYC, Intel Xeon)."]}